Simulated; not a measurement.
{"step": "RuCl2(CO)* → RuCl2* + CO*", "face": "CsCl-type RuSi(110)", "about": "Part of a network of reactions for the thermal atomic layer deposition of RuSi on itself. The slab was cut from the crystal at rev-vdW-DF2's lattice (a = 2.931 Å), and is 6.3 Å thick, with its lowest 50% of atoms held and Ru and Si outermost. In rev-vdW-DF2 it had the lowest surface energy of 8 endings of 5 low-index faces that aren't polar, each in its smallest cell, at chemical potentials midway between those of the film's equilibria with its two neighbouring solids. In rev-vdW-DF2's tests of this slab with Cl, CO and an adatom, a finer k-mesh than the energies' moved an energy of adsorption by up to 0.03 eV (1.5%), a wider cell (where the site was the same) by 0.02 eV (1.1%), and more held layers by 0.04 eV (2.2%), where the percentages are of those energies' mean size. The film is taken to be this form of the crystal, though it may grow in another, or be amorphous.", "method": "Plane-wave PAW DFT in our DFT code. rev-vdW-DF2 made the structures and vibrations, from starts that learned potentials proposed, and r²SCAN+rVV10, optB88-vdW and RPBE are single points on those structures. optB88-vdW is close kin to rev-vdW-DF2, so their agreement shows little, and RPBE has no dispersion, so it binds large fragments too weakly. A star marks what is adsorbed. Each fragment is alone in its cell on a clean face, where a film that grows is crowded and rough. Energies are electronic, with no zero-point energy unless they say so. The slab is Ru32Si32, with its lowest 32 atoms held, in a cell of 0.97 nm² by 22.5 Å, with a dipole correction. Its k-mesh is 2×2 shifted for structures and 3×3 for energies, which are extrapolated from a Gaussian smearing of 0.2 eV. Each energy had a search for lower electronic states. rev-vdW-DF2's also tested for a magnet, and the other methods have spin only where it found one. Wavenumbers are with the slab held still, so by the reduced mass the stretch of a bond to one of its atoms is too low, by up to about half where that atom is much the lighter. Reactants and products are each at their lowest found, and apart, from runs that aren't among those timed here. Atoms count as bonded within 1.22 times the sum of their covalent radii plus 0.1 Å, and hollows of different stacking aren't told apart.", "search": "The learned potential PET-MAD began 18 scans and 40 guesses with the bonds half made, and refined the lowest, which it also tried at 24 other places. Another learned potential climbed from 32 copies of the lowest tops. DFT tried 3 of the lowest paths, and a lower one may exist. Moves between sites and conformers are taken to be faster than the step. One calculator jumped between all these structures, which is the likely cause of any warning on its trajectory's energy.", "known_errors": ["Against 15 barriers of small molecules on Ru, Rh, Ir and NiAl, derived from measurements (three are those of functionals that match molecular beams, one of them RPBE), the mean absolute error was 0.41 eV (46% of the mean size) in rev-vdW-DF2, 0.50 (55%) in r²SCAN+rVV10, 0.35 (39%) in optB88-vdW and 0.16 (18%) in RPBE. On average rev-vdW-DF2 put the 7 from the gas 0.56 eV (77%) too low, the 5 splittings on the surface 0.29 eV (31%) too low and the 3 recombinations 0.28 eV (22%) too high. In rev-vdW-DF2, 29 differences between them of over 0.2 eV (0.87 on average) were 58% off, and 86% had the right sign. So rev-vdW-DF2 missed our pass mark (0.2 eV and 25%, with differences under 50% off and 85% right in sign). RPBE met it. Trends between faces are barely tested. No measured case had a halogen, a precursor or a large ligand, or was on Mo or a silicide.", "In all 26 whole reactions that were checked against tabulated enthalpies (of metal halides, carbonyls and RuO₄), all four methods put the way from the gaseous precursor to the film too far uphill, by a mean 1.6 to 1.9 eV a molecule (47% to 57% of the mean size). Their spread doesn't show this error, and how it's shared among the steps is unknown.", "A random 162 steps were searched again on PET-MAD alone, about three times as hard and from another seed. In rev-vdW-DF2 its top was over 0.1 eV lower (about 14% of a typical barrier) in 24, and that much higher in 11. Only 10 of the lower ones were converged saddles that lead to the products, and those were at most 0.5 eV lower.", "As a test of the program alone, VASP made r²SCAN+rVV10 single points on the same structures for 1099 steps of smaller fragments without spin. Its barriers differed from our DFT code's by a mean 0.004 eV (0.6% of their mean size), and by at most 0.03."], "outcome": "The top is a saddle that was converged on DFT's forces, with a negative curvature along its mode. DFT relaxations from its two sides gave the structures before and after it. Those could stop at 0.05 eV/Å, so either may be a shelf and no true minimum.", "top_above_the_reactants_eV": {"rev-vdW-DF2": 0.99, "r²SCAN+rVV10": 1.16, "optB88-vdW": 0.99, "RPBE": 1.12, "range": "0.17 eV, 16% of their mean size (0.17 eV without RPBE)"}, "reaction_energy_eV": {"rev-vdW-DF2": -0.17, "r²SCAN+rVV10": -0.16, "optB88-vdW": -0.18, "RPBE": -0.16, "range": "0.02 eV, 12% of their mean size (0.02 eV without RPBE)", "signs": "agree"}, "rates": {"about": "By transition-state theory, at kT/h over the highest in free energy of the top and the two sides, with no tunnelling, diffusion or count of equivalent paths. Where two fragments meet, a constant is per site, and is to be multiplied by both coverages. The adsorbate's atoms vibrate harmonically on a rigid slab, with imaginary modes and those under 50 cm⁻¹ raised to that, which understates the entropy of what is loosely bound.", "°C": [200, 300, 400], "forward": {"rev-vdW-DF2_zero_point_change_to_the_top_eV": -0.04, "rev-vdW-DF2_prefactor_over_the_top_at_300_°C_per_s": "2.7e+12", "log10_rate_constant_per_s": {"rev-vdW-DF2": [2.3, 4.1, 5.4], "r²SCAN+rVV10": [0.5, 2.6, 4.1], "optB88-vdW": [2.3, 4.1, 5.4], "RPBE": [0.9, 2.9, 4.4], "range": [1.8, 1.5, 1.3], "range_without_RPBE": [1.8, 1.5, 1.3]}}, "backward": {"rev-vdW-DF2_zero_point_change_to_the_top_eV": -0.03, "rev-vdW-DF2_prefactor_over_the_top_at_300_°C_per_s": "2.0e+12", "log10_rate_constant_per_s": {"rev-vdW-DF2": [0.2, 2.4, 3.9], "r²SCAN+rVV10": [-1.4, 1.0, 2.7], "optB88-vdW": [0.2, 2.3, 3.8], "RPBE": [-1.0, 1.3, 3.0], "range": [1.6, 1.4, 1.2], "range_without_RPBE": [1.6, 1.4, 1.2]}}}, "in_rev-vdW-DF2": {"apart": {"RuCl2(CO)*": "Ru to 2 Ru and 2 Si; Cl to 1 Ru (×2)", "RuCl2*": "Ru to 2 Ru and 2 Si; Cl to 1 Ru (×2)", "CO*": "C to 1 Ru"}, "along_the_path": {"before": {"eV_against_the_top_on_the_structures_mesh": -0.66, "parting_Ru1–C2_Å": 1.97, "bonded": "Ru to 2 Ru and 2 Si; C to 1 Ru; Cl to 1 Ru (×2)"}, "top": {"eV_against_the_top_on_the_structures_mesh": 0.0, "parting_Ru1–C2_Å": 2.13, "bonded": "Ru to 2 Ru and 2 Si; C to 1 Ru; Cl to 1 Ru (×2)"}, "after": {"eV_against_the_top_on_the_structures_mesh": -1.06, "parting_Ru1–C2_Å": 3.84, "bonded": "Ru to 2 Ru and 2 Si; C to 1 Ru; Cl to 1 Ru (×2)"}}, "at_the_top": {"bonds_to_the_slab_Å": {"Ru1–Si(s)": [2.2, 2.9], "Ru1–Ru(s)": [2.78, 3.05], "C2–Ru(s)": [2.08], "Cl4–Ru(s)": [2.56], "Cl5–Ru(s)": [2.47]}, "own_bonds_Å": {"Ru1–C2": 2.13, "C2–O3": 1.18, "Ru1–Cl4": 2.34, "Ru1–Cl5": 2.36}, "bader_charge_e": -1.11, "bader_charges_e": {"Ru1": 0.06, "C2": 0.77, "O3": -1.07, "Cl4": -0.45, "Cl5": -0.42}, "work_function_eV": {"clean": 5.14, "with_it": 5.58}, "d_band_centre_of_the_bonded_atoms_when_clean_eV": -1.33, "largest_move_of_a_slab_atom_Å": 0.36, "wavenumbers_cm-1": "88i 64 76 89 112 146 180 192 194 245 280 304 313 402 1812", "structure_Å": "Ru1 0.00 0.00 1.72; C2 -1.97 -0.76 2.01; O3 -2.35 -1.12 3.06; Cl4 2.15 -0.46 2.53; Cl5 -0.98 2.03 2.41; Si(s) -0.09 -0.81 -0.32; Si(s) 1.52 1.75 -0.01; Ru(s) -1.02 1.87 -0.06; Ru(s) 2.41 -0.67 -0.01; Ru(s) -2.61 -0.61 0.04"}}, "run_times": ["a search for a fragment's poses with the learned potential PET-MAD (69 atoms): 528 s on 16 vCPUs (AMD EPYC).", "a search for a step's saddles with the learned potential PET-MAD (69 atoms): 896 s on 16 vCPUs (AMD EPYC).", "rev-vdW-DF2 search for a saddle and its ends in our DFT code, with the learned potential PET-MAD choosing the steps (69 atoms): 6,964 s on 16 vCPUs (AMD EPYC).", "rev-vdW-DF2 relaxation of a slab in our DFT code (64 atoms): 22 s on 16 vCPUs (AMD EPYC).", "rev-vdW-DF2 single point on a slab in our DFT code, with a search for lower electronic states, 3 runs (64 to 69 atoms): 13 to 264 s each on 16 vCPUs (AMD EPYC).", "r²SCAN+rVV10 single point on a slab in our DFT code, with a search for lower electronic states, 2 runs (64 to 69 atoms): 57 to 181 s each on 16 vCPUs (AMD EPYC).", "optB88-vdW single point on a slab in our DFT code, with a search for lower electronic states, 2 runs (64 to 69 atoms): 25 to 39 s each on 16 vCPUs (AMD EPYC).", "RPBE single point on a slab in our DFT code, with a search for lower electronic states, 2 runs (64 to 69 atoms): 15 to 45 s each on 16 vCPUs (AMD EPYC).", "searches for saddles and their ends with a learned potential, and not DFT (69 atoms): 24 s on one shared H100.", "rev-vdW-DF2 force constants of an adsorbate by finite differences in our DFT code (69 atoms): 601 s on 16 vCPUs (AMD EPYC)."]}